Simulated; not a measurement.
{"series": "Capture at the (+2/+1) level of Cr on a cation's site, in several hosts", "what_changes": "the host", "about": "These values are gathered from the members' own records, and the series may have further members that aren't given here. A pair of members is compared in the methods that have both. The methods disagree on it if two put it in opposite orders, each by more than any stated margin, and it's otherwise too close to tell if one is within that margin. Signs are counted likewise. A percentage is null where the mean size is within the margin. Agreement between methods doesn't show that they're right.", "quantities": [{"quantity": "the level above the valence band, in eV", "methods_and_checks": ["DFT, in supercells of 120 to 224 sites, with the screened hybrid HSE06, r²SCAN with 1/ε∞ of exact exchange (DD-r²SCAN), the middle-range hybrid HISS and plain r²SCAN. Each has its own band edges and its own curves, along the line between the two charges' minima. A small v is a vacancy. HSE06's levels passed their lab check, missing 55 measured ones, mostly in Si, Ge and GaN, by 0.13 eV on average (10% of the gap), while HISS's and r²SCAN's failed it. HSE06's differences within a host missed by 0.14 eV, nearly their own mean size, its only three in oxides were about 0.4 eV too shallow, and no gate oxide or silicon nitride was checked."], "members": [{"member": "Cr_Zn in wurtzite ZnO", "DD-r²SCAN": 1.65, "HISS": 1.56, "r²SCAN": 0.92}, {"member": "Cr_In in bixbyite In₂O₃", "note": "It lies on site 2 of In's 2 kinds (6 O at a mean 2.19 Å in the crystal).", "DD-r²SCAN": 0.78, "HISS": 0.65}, {"member": "Cr_Sn in rutile SnO₂", "note": "Its own record has further notes.", "DD-r²SCAN": 0.98, "HISS": 1.01}, {"member": "Cr_Ga in crystalline InGaZnO₄, with Ga and Zn ordered in rows", "note": "Its own record has further notes.", "HSE06": 0.44, "DD-r²SCAN": 0.64, "HISS": 0.49, "r²SCAN": 0.02}, {"member": "Cr_Ti in tetragonal SrTiO₃", "note": "Its own record has further notes.", "HSE06": 0.58, "DD-r²SCAN": 0.67, "r²SCAN": 0.45}, {"member": "Cr_Ti in rutile TiO₂", "note": "Its own record has further notes.", "HSE06": 0.49, "DD-r²SCAN": 0.53, "HISS": 0.4, "r²SCAN": 0.29}, {"member": "Cr_Ti in anatase TiO₂", "note": "Its own record has further notes. The search for starts, in HSE06 or r²SCAN, met a state well under its own lowest Cr_Ti(+2), at this charge or another, in which the host had rearranged further or another defect had formed. That state wasn't taken as a start.", "HSE06": 0.72, "DD-r²SCAN": 0.92, "HISS": 1.28, "r²SCAN": 0.04}, {"member": "Cr_La in hexagonal La₂O₃", "note": "Its own record has further notes.", "HSE06": 1.36, "DD-r²SCAN": 1.52, "HISS": 1.39, "r²SCAN": 1.03}, {"member": "Cr_Zr in monoclinic ZrO₂", "note": "Its own record has further notes. The search for starts, in HSE06 or r²SCAN, met a state well under its own lowest Cr_Zr(+2), at this charge or another, in which the host had rearranged further or another defect had formed. That state wasn't taken as a start.", "DD-r²SCAN": 0.64, "HISS": 0.44, "r²SCAN": 0.28}, {"member": "Cr_Al in rhombohedral LaAlO₃", "note": "Its own record has further notes.", "DD-r²SCAN": 0.58, "HISS": 0.41, "r²SCAN": 0.28}, {"member": "Cr_Al in wurtzite AlN", "DD-r²SCAN": 0.34, "HISS": 0.17, "r²SCAN": 0.01}, {"member": "Cr_Hf in monoclinic HfO₂", "note": "Its own record has further notes. It's outside the gap in r²SCAN.", "HSE06": 0.34, "HISS": 0.83, "r²SCAN": -0.24}, {"member": "Cr_Mg in rock-salt MgO", "HSE06": 0.58, "DD-r²SCAN": 1.06, "HISS": 0.76}, {"member": "Cr_Al in α-Al₂O₃", "DD-r²SCAN": 0.58, "HISS": 0.26, "r²SCAN": 0.02}]}, {"quantity": "the mean of the two charges' relaxation energies, in eV", "methods_and_checks": ["DFT, in supercells of 120 to 224 sites, with the screened hybrid HSE06, r²SCAN with 1/ε∞ of exact exchange (DD-r²SCAN), the middle-range hybrid HISS and plain r²SCAN. Each has its own band edges and its own curves, along the line between the two charges' minima. A small v is a vacancy. These missed their lab check: 20 in HSE06, mostly in GaN, were too large by 0.17 eV on average (53% of their mean), as an offset and not a factor, though changes within a host were good to 28%."], "members": [{"member": "Cr_Zn in wurtzite ZnO", "note": "HSE06's and r²SCAN's rest on an extended curve.", "HSE06": 1.27, "DD-r²SCAN": 1.34, "HISS": 1.44, "r²SCAN": 0.95}, {"member": "Cr_In in bixbyite In₂O₃", "note": "It lies on site 2 of In's 2 kinds (6 O at a mean 2.19 Å in the crystal). DD-r²SCAN's and r²SCAN's rest on an extended curve.", "HSE06": 1.16, "DD-r²SCAN": 1.2, "HISS": 1.3, "r²SCAN": 0.92}, {"member": "Cr_Sn in rutile SnO₂", "note": "Its own record has further notes. HSE06's rests on an extended curve.", "HSE06": 1.18, "DD-r²SCAN": 1.28, "HISS": 1.33}, {"member": "Cr_Ga in crystalline InGaZnO₄, with Ga and Zn ordered in rows", "note": "Its own record has further notes. r²SCAN's rests on an extended curve.", "HSE06": 1.05, "DD-r²SCAN": 1.11, "HISS": 1.2, "r²SCAN": 0.87}, {"member": "Cr_Ti in tetragonal SrTiO₃", "note": "Its own record has further notes.", "HSE06": 0.98, "DD-r²SCAN": 0.97, "HISS": 1.08, "r²SCAN": 0.81}, {"member": "Cr_Ti in rutile TiO₂", "note": "Its own record has further notes.", "DD-r²SCAN": 1.12, "HISS": 1.32, "r²SCAN": 0.93}, {"member": "Cr_Ti in anatase TiO₂", "note": "Its own record has further notes. HSE06's, DD-r²SCAN's and r²SCAN's rest on an extended curve. In HSE06, DD-r²SCAN, HISS and r²SCAN Cr_Ti(+1) changes its electronic state on the way to the conduction band, probably as its remaining hole hops to the carrier's atom.", "HSE06": 1.25, "DD-r²SCAN": 1.27, "HISS": 1.51, "r²SCAN": 0.88}, {"member": "Cr_La in hexagonal La₂O₃", "note": "Its own record has further notes.", "HSE06": 1.25, "DD-r²SCAN": 1.28, "HISS": 1.36}, {"member": "Cr_Zr in monoclinic ZrO₂", "note": "Its own record has further notes.", "HSE06": 1.21, "DD-r²SCAN": 1.23, "HISS": 1.36, "r²SCAN": 0.96}, {"member": "Cr_Al in rhombohedral LaAlO₃", "note": "Its own record has further notes.", "HSE06": 0.86, "DD-r²SCAN": 0.9, "HISS": 0.97, "r²SCAN": 0.71}, {"member": "Cr_Al in wurtzite AlN", "HSE06": 0.73, "DD-r²SCAN": 0.76, "r²SCAN": 0.63}, {"member": "Cr_Hf in monoclinic HfO₂", "note": "Its own record has further notes. HSE06's, DD-r²SCAN's, HISS's and r²SCAN's rest on an extended curve. In HSE06, DD-r²SCAN, HISS and r²SCAN Cr_Hf(+1) changes its electronic state on the way to the conduction band, probably as its remaining hole hops to the carrier's atom.", "HSE06": 1.08, "DD-r²SCAN": 1.19, "HISS": 1.33}, {"member": "Cr_Mg in rock-salt MgO", "note": "r²SCAN's rests on an extended curve.", "HSE06": 1.19, "DD-r²SCAN": 1.3, "HISS": 1.3, "r²SCAN": 1.08}, {"member": "Cr_Al in α-Al₂O₃", "note": "r²SCAN's rests on an extended curve.", "HSE06": 1.16, "DD-r²SCAN": 1.25, "HISS": 1.32, "r²SCAN": 0.92}]}, {"quantity": "the classical barrier to capturing an electron, in eV, where the level is in the gap and the curves give one under 2.5", "methods_and_checks": ["DFT, in supercells of 120 to 224 sites, with the screened hybrid HSE06, r²SCAN with 1/ε∞ of exact exchange (DD-r²SCAN), the middle-range hybrid HISS and plain r²SCAN. Each has its own band edges and its own curves, along the line between the two charges' minima. A small v is a vacancy. These missed their lab check: half of 16 in HSE06 were 0.12 to 2.3 eV where the measured activation energy is under 0.09, so a high one doesn't show that the real capture is slow."], "members": [{"member": "Cr_Zn in wurtzite ZnO", "note": "HSE06's, DD-r²SCAN's, HISS's and r²SCAN's rest on an extended curve.", "HSE06": 0.01, "DD-r²SCAN": 0.02, "HISS": 0.03}, {"member": "Cr_In in bixbyite In₂O₃", "note": "It lies on site 2 of In's 2 kinds (6 O at a mean 2.19 Å in the crystal). r²SCAN's rests on an extended curve.", "r²SCAN": 0.02}, {"member": "Cr_Sn in rutile SnO₂", "note": "Its own record has further notes. HSE06's and DD-r²SCAN's rest on an extended curve."}, {"member": "Cr_Ga in crystalline InGaZnO₄, with Ga and Zn ordered in rows", "note": "Its own record has further notes."}, {"member": "Cr_Ti in tetragonal SrTiO₃", "note": "Its own record has further notes. r²SCAN's rests on an extended curve."}, {"member": "Cr_Ti in rutile TiO₂", "note": "Its own record has further notes. HSE06's, DD-r²SCAN's, HISS's and r²SCAN's rest on an extended curve."}, {"member": "Cr_Ti in anatase TiO₂", "note": "Its own record has further notes. HSE06's, DD-r²SCAN's, HISS's and r²SCAN's rest on an extended curve. In HSE06, DD-r²SCAN, HISS and r²SCAN Cr_Ti(+1) changes its electronic state on the way to the conduction band, probably as its remaining hole hops to the carrier's atom."}, {"member": "Cr_La in hexagonal La₂O₃", "note": "Its own record has further notes. r²SCAN's rests on an extended curve."}, {"member": "Cr_Zr in monoclinic ZrO₂", "note": "Its own record has further notes. HSE06's is over 2.5."}, {"member": "Cr_Al in rhombohedral LaAlO₃", "note": "Its own record has further notes. HSE06's is over 2.5."}, {"member": "Cr_Al in wurtzite AlN", "note": "HSE06's is over 2.5."}, {"member": "Cr_Hf in monoclinic HfO₂", "note": "Its own record has further notes. HSE06's is over 2.5. In HSE06 Cr_Hf(+1) changes its electronic state on the way to the conduction band, probably as its remaining hole hops to the carrier's atom."}, {"member": "Cr_Mg in rock-salt MgO", "note": "HSE06's is over 2.5."}, {"member": "Cr_Al in α-Al₂O₃", "note": "HSE06's is over 2.5."}]}, {"quantity": "the classical barrier to capturing a hole, in eV, where the level is in the gap and the curves give one under 2.5", "methods_and_checks": ["DFT, in supercells of 120 to 224 sites, with the screened hybrid HSE06, r²SCAN with 1/ε∞ of exact exchange (DD-r²SCAN), the middle-range hybrid HISS and plain r²SCAN. Each has its own band edges and its own curves, along the line between the two charges' minima. A small v is a vacancy. These missed their lab check: half of 16 in HSE06 were 0.12 to 2.3 eV where the measured activation energy is under 0.09, so a high one doesn't show that the real capture is slow."], "members": [{"member": "Cr_Zn in wurtzite ZnO", "HSE06": 0.01, "DD-r²SCAN": 0.03, "HISS": 0.01, "r²SCAN": 0.0}, {"member": "Cr_In in bixbyite In₂O₃", "note": "It lies on site 2 of In's 2 kinds (6 O at a mean 2.19 Å in the crystal). DD-r²SCAN's rests on an extended curve.", "HSE06": 0.06, "DD-r²SCAN": 0.03, "HISS": 0.09, "r²SCAN": 0.08}, {"member": "Cr_Sn in rutile SnO₂", "note": "Its own record has further notes.", "DD-r²SCAN": 0.02, "HISS": 0.02}, {"member": "Cr_Ga in crystalline InGaZnO₄, with Ga and Zn ordered in rows", "note": "Its own record has further notes. r²SCAN's rests on an extended curve.", "HSE06": 0.09, "DD-r²SCAN": 0.05}, {"member": "Cr_Ti in tetragonal SrTiO₃", "note": "Its own record has further notes.", "HSE06": 0.04, "DD-r²SCAN": 0.02, "HISS": 0.08, "r²SCAN": 0.04}, {"member": "Cr_Ti in rutile TiO₂", "note": "Its own record has further notes.", "DD-r²SCAN": 0.09}, {"member": "Cr_Ti in anatase TiO₂", "note": "Its own record has further notes. HSE06's, DD-r²SCAN's and r²SCAN's rest on an extended curve.", "HSE06": 0.05, "DD-r²SCAN": 0.02, "HISS": 0.01}, {"member": "Cr_La in hexagonal La₂O₃", "note": "Its own record has further notes. HSE06's and DD-r²SCAN's rest on an extended curve.", "HSE06": 0.0, "DD-r²SCAN": 0.02, "HISS": 0.0, "r²SCAN": 0.0}, {"member": "Cr_Zr in monoclinic ZrO₂", "note": "Its own record has further notes.", "DD-r²SCAN": 0.08}, {"member": "Cr_Al in rhombohedral LaAlO₃", "note": "Its own record has further notes.", "HSE06": 0.05, "DD-r²SCAN": 0.03, "HISS": 0.08, "r²SCAN": 0.06}, {"member": "Cr_Al in wurtzite AlN", "DD-r²SCAN": 0.06}, {"member": "Cr_Hf in monoclinic HfO₂", "note": "Its own record has further notes. DD-r²SCAN's rests on an extended curve.", "DD-r²SCAN": 0.03, "HISS": 0.05}, {"member": "Cr_Mg in rock-salt MgO", "note": "DD-r²SCAN's, HISS's and r²SCAN's rest on an extended curve.", "HSE06": 0.08, "DD-r²SCAN": 0.01, "HISS": 0.06}, {"member": "Cr_Al in α-Al₂O₃", "DD-r²SCAN": 0.09}]}]}